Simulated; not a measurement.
{"formula": "CaH4I2O10·4H2O", "space_group": "C2/c", "property": "refractive index and optical absorption", "method": {"name": "r²SCAN+rVV10 by independent particles, moved to HSE06's gap, without excitons, local fields, phonons or spin–orbit coupling", "program": "dft", "known_error": "In our tests on 54 crystals with direct gaps over 1.2 eV, it missed the refractive index measured below the gap by 3% on average, while Abbe numbers were about a quarter too high, and absorption near the edge was often only half the measured."}, "notes": ["Local fields would lower the index and the absorption most for light polarised perpendicular to its chains. If p, d or f levels of I form a band edge, spin–orbit coupling mixes them, which can brighten a weak or forbidden transition, though not one that parity forbids, and can shrink the spread between polarisations.", "The remaining notes are on the crystal's structure and ground state.", "The gap in r²SCAN+rVV10 is typically 20 to 30% too narrow, by our tests."], "values": {"refractive_index_at_long_wavelengths": 1.71, "electronic_permittivity": 2.92, "refractive_index_at_589_nm": 1.73, "refractive_index_at_589_nm_by_polarisation": {"along b": 1.7, "at 8° from c": 1.73, "nearly perpendicular to the bc plane": 1.78}, "birefringence_at_long_wavelengths": 0.069, "birefringence_at_589_nm": 0.076, "abbe_number": 40, "onset_of_direct_absorption_at_1_per_μm_eV": 4.6, "onset_above_band_gap_eV": 0.25, "onset_of_direct_absorption_at_10_per_μm_eV": 5.25, "direct_absorption_at_589_nm_per_μm": 0, "efficiency_of_an_ideal_solar_cell_0.5_μm_thick_by_direct_absorption_percent": 0.0}, "structure": {"cell": {"a": 19.822, "b": 5.484, "c": 11.259, "beta": 120.02}, "sites": [["Ca", "4e", 0, 0.0749, 0.25], ["H", "8f", 0.0325, 0.4163, 0.6547], ["H", "8f", 0.0372, 0.2552, 0.0379], ["H", "8f", 0.0803, 0.2004, 0.6485], ["H", "8f", 0.1194, 0.2665, 0.1721], ["H", "8f", 0.1686, 0.1803, 0.9827], ["H", "8f", 0.2415, 0.0944, 0.8096], ["I", "8f", 0.1784, 0.2636, 0.5218], ["O", "8f", 0.0291, 0.2404, 0.6383], ["O", "8f", 0.064, 0.2687, 0.1386], ["O", "8f", 0.0833, 0.3807, 0.4087], ["O", "8f", 0.1423, 0.0398, 0.9215], ["O", "8f", 0.17, 0.1481, 0.6641], ["O", "8f", 0.2134, 0.3502, 0.3878], ["O", "8f", 0.2096, 0.4158, 0.0972]], "relaxed_in": "r²SCAN+rVV10", "starting_structure": "a measured one from the Crystallography Open Database"}, "ground_state": {"method": "r²SCAN+rVV10", "program": "dft", "energy_above_hull_meV_per_atom": 39, "magnetic_order": "none"}, "notes_on_the_results": {"notes": ["Every transition is moved up by 1.21 eV, which makes the least direct gap 4.35 eV, as in HSE06. That is also its band gap.", "The transition across r²SCAN+rVV10's least direct gap, at Γ, is weak: its Kane energy 2|p|²/m is 0.02 eV, as a mean over polarisations. That is summed over the 2 transitions within about 0.03 eV of the lowest. The first transition at that point whose mean Kane energy is 1 eV or more lies 0.89 eV higher.", "Some polarisation reaches 1 per μm at 4.55 eV, and at 4.70 eV all of them do, a spread of 0.15 eV. The first polarisation lies along b and the last perpendicular to the bc plane, 90° apart.", "Up to 11 eV, the mean ε₂, smoothed by 0.1 eV, has peaks of 2.5 at 5.6 eV, 0.46 at 7.1 eV, 2.7 at 9.0 eV and 5.5 at 10.8 eV.", "The onsets share the error of HSE06's gap. In our tests on crystals other than halides to which it gave 4 to 6 eV, HSE06 missed 14 measured band gaps by 0.4 eV on average, nearly always too narrow, and 28 edges of absorption by as much, either way."]}, "run_times": {"this_property": ["HSE06 single point with band energies (58 atoms, 16 k-points, bands at 3 k-points): 48 s on 16 vCPUs (AMD EPYC).", "r²SCAN+rVV10 single point with independent-particle optics (58 atoms, 40 k-points, 20-point k-mesh for the optics, 283 bands, k·p interpolation between the k-points): 53 s on 16 vCPUs (AMD EPYC).", "r²SCAN+rVV10 single point with independent-particle optics (58 atoms, 40 k-points, 1 k-point for the optics, 90 empty bands): 36 s on 16 vCPUs (AMD EPYC).", "Together these used 37 vCPU-minutes."]}}